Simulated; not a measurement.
{"formula": "Li4TiMoO6", "space_group": "C2", "property": "relaxed structure and formation energy", "method": {"name": "r²SCAN+U (U = 1.4 eV on Ti and 2.7 eV on Mo)", "program": "dft", "known_error": "On oxides and halides with a U in our tests, it missed measured formation enthalpies by 0.03 eV per atom and volumes by 1% on average. Its competing phases and elements may have used any of our builds. Put on one zero, their energies agreed within 0.13 meV per atom in nine of ten, but about one magnetic run in fifty ended in another state."}, "notes": ["DFT took every step of the relaxation. No distortion of lower symmetry was looked for, except any that an order of spins or orbitals brings, so the crystal may be unstable against one.", "The hull is built from a list of measured and predicted phases of these elements, in the same method. Most of those were relaxed by a learned potential and then loosely by DFT, which in a few left the potential's cell as it was.", "The energies of the metals with a U, and of O₂, F₂ and Cl₂, each have a shift that is fitted to measured formation enthalpies.", "A label such as Li1 counts that element's sites, in the structure's order.", "The formation energy is relative to bcc Li, Ti's fitted energy, Mo's fitted energy and O₂'s fitted energy.", "Our list of phases has no other structure of this formula, so none was compared.", "Its gap is called direct or indirect in the zone of the magnetic cell, which is twice as large as the crystal's primitive cell and folds its bands.", "The gap in r²SCAN+U may be too narrow, but a U on Mo or W can also open a gap in a crystal that is really a metal.", "r²SCAN+U can choose the wrong magnetic order, or give one to a crystal that really has none."], "caution": "Some of these results are doubtful; see the notes after them.", "structure": {"cell": {"a": 5.188, "b": 8.818, "c": 5.14, "beta": 110.67}, "sites": [["Li", "2a", 0, 0, 0], ["Li", "2a", 0, 0.3161, 0], ["Li", "2a", 0, 0.6561, 0], ["Li", "2b", 0, 0.1611, 0.5], ["Ti", "2b", 0, 0.486, 0.5], ["Mo", "2b", 0, 0.8281, 0.5], ["O", "4c", 0.2265, 0.6551, 0.7301], ["O", "4c", 0.2399, 0.4836, 0.2704], ["O", "4c", 0.2413, 0.3366, 0.735]], "relaxed_in": "r²SCAN+U (U = 1.4 eV on Ti and 2.7 eV on Mo)", "before_relaxation": {"source": "a calculated one from the Open Quantum Materials Database", "space_group": "C2", "cell": {"a": 5.076, "b": 8.778, "c": 5.117, "beta": 109.5}, "sites": [["Li", "2a", 0, 0, 0], ["Li", "2a", 0, 0.3189, 0], ["Li", "2a", 0, 0.6575, 0], ["Li", "2b", 0, 0.1589, 0.5], ["Ti", "2b", 0, 0.4913, 0.5], ["Mo", "2b", 0, 0.826, 0.5], ["O", "4c", 0.2351, 0.6568, 0.7383], ["O", "4c", 0.2453, 0.4879, 0.265], ["O", "4c", 0.2486, 0.3323, 0.7362]]}}, "values": {"formation_energy_eV_per_atom": -2.507, "energy_above_hull_meV_per_atom": 15, "band_gap_eV": 1.54, "gap_is_direct": false, "least_direct_gap_eV": 1.56, "density_g_per_cm3": 4.04, "volume_Å3_per_atom": 9.17, "magnetic_order": "antiferromagnetic", "kind_of_order_is_decided_in_this_method": true, "net_moment_μB_per_formula_unit": 0.0, "dimensions_of_bonding": 3, "is_polar": true, "nearest_neighbours_Å": {"Ti–O": 1.92, "Mo–O": 1.99, "Li–O": 2.09}, "neighbours": {"Li1, Li2 and Li3": "6 O at 2.10 to 2.26 Å [LiO₆ octahedron, angles 82 to 99°]", "Li4": "6 O (2 at 2.09, 2 at 2.13 and 2 at 2.14 Å) [LiO₆ octahedron, angles 83 to 95°]", "Ti": "6 O (2 at 1.92, 2 at 2.00 and 2 at 2.01 Å) [TiO₆ octahedron, angles 84 to 93°]", "Mo": "6 O (2 at 1.99, 2 at 2.03 and 2 at 2.10 Å) [MoO₆ octahedron, angles 83 to 94°]", "O1, O2 and O3": "1 Ti at 1.92 to 2.01 Å, 1 Mo at 1.99 to 2.10 Å and 4 Li at 2.09 to 2.26 Å"}, "shortest_distances_of_other_pairs_Å": {"Li–Li": 2.79, "Li–Ti": 2.86, "Li–Mo": 2.94, "Ti–Mo": 2.94}, "lowest_mixture_of_other_formulas": [{"formula": "Li2TiO3", "space_group": "C2/c", "share_of_atoms": 0.5, "formation_energy_eV_per_atom": -2.877, "structure_is_from": "the Materials Project"}, {"formula": "Li4MoO5", "space_group": "C2/c", "share_of_atoms": 0.278, "formation_energy_eV_per_atom": -2.256, "structure_is_from": "OQMD"}, {"formula": "LiMoO2", "space_group": "R-3m", "share_of_atoms": 0.222, "formation_energy_eV_per_atom": -2.058, "structure_is_from": "the Materials Project"}], "energy_above_that_mixture_meV_per_atom": 15}, "notes_on_the_results": {"notes": ["Through their 6 O, Li1 to Li3 each share edges with 8 Li, 2 Ti and 2 Mo, and corners with 2 Li (Li–O–Li 172 to 175°), 2 Ti and 2 Mo. Through its 6 O, Li4 shares edges with 6 Li, 3 Ti and 3 Mo, and corners with 6 Li (Li–O–Li 172 to 175°). Through its 6 O, Ti shares edges with 9 Li and 3 Mo, and corners with 6 Li. Through its 6 O, Mo shares edges with 9 Li and 3 Ti, and corners with 6 Li.", "Started from a learned potential's guess instead, DFT relaxes the crystal into another form, which isn't clearly lower.", "The Li₄MoO₅ in the mixture lies 11 meV per atom below a measured form, which is in space group P-1 (COD 1535531).", "Occupations of the d shells' natural orbitals, out of 1 for each spin, with U = 2.7 eV on Mo and 1.4 eV on Ti: Ti, 0.31, 0.29, 0.18, 0.17 × 2 in both spins; Mo, majority 0.98, 0.97, 0.38, 0.34, 0.29 and minority 0.34, 0.32, 0.23, 0.18, 0.17.", "The electrons with a U may settle in several states, and this is the lowest that a search found in this cell."]}, "run_times": {"relaxation_and_ground_state": ["The learned potential PET-MAD, first guess at the structure, which DFT may not use (12 atoms): 18 s on 4 vCPUs (AMD EPYC).", "r²SCAN+U single point, 13 runs: from 6 s (12 atoms, 63 k-points, light settings) to 52 s (12 atoms, 100 k-points, spin-polarised) on 4 vCPUs (Intel Xeon), summing to 4.8 min.", "r²SCAN+U single point, 7 runs (spin-polarised): from 7 s (24 atoms, 36 k-points, light settings) to 52 s (24 atoms, 224 k-points) on 16 vCPUs (Intel Xeon), summing to 2.4 min.", "r²SCAN+U search for the lowest filling of the orbitals, 3 runs (spin-polarised, light settings): from 28 s (24 atoms, 12 k-points) to 2.5 min (12 atoms, 3×3×3 k-mesh) on 4 vCPUs (Intel Xeon), summing to 4.9 min.", "r²SCAN+U relaxation, 4 runs (12 atoms): from 15 s (84 k-points, spin-polarised, 9 steps) to 40 s (100 k-points, spin-polarised, 10 steps) on 16 vCPUs, summing to 1.9 min.", "r²SCAN+U single point with band energies, 2 runs (24 atoms, 224 k-points, spin-polarised): 53 s (bands at 25 k-points) and 83 s (bands at 133 k-points) on 16 vCPUs (Intel Xeon).", "Together these used 2.4 vCPU-hours."]}}